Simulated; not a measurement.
{"material": "LuAgSn", "space_group": "P6_3mc (186)", "method": "Plane-wave PAW DFT in our DFT code, on a perfect, fully ordered crystal, which may really be disordered, or stable only at another pressure or temperature. The main method, r²SCAN, relaxed it at 0 K within its space group, and searched its primitive cell for a lower electronic or magnetic state. Its Fermi surface is in r²SCAN, PBEsol, LAK (the meta-GGA of Lebeda, Aschebrock and Kümmel), HSE06 and r²SCAN with spin–orbit coupling, all from that structure and any moments, with no further search. Spin–orbit coupling is left out unless it's named. The interpolated bands were cut into sheets at a row of energies, for a thermal mean at 295 K, and Chambers's formula was summed over the electrons' semiclassical orbits on them, without magnetic breakdown. Except in any section on phonons, the scattering isn't calculated. Every state is assumed to have either the same mean free path λ or the same relaxation time, whose size then cancels from the weak-field Hall coefficient.", "definitions": "The Hall tensor R is that of E = (R B) × J, and is negative for electrons. Its mean is a third of its trace. The Hall density is 1/|eR|, from that mean, and counts the carriers only for a single round pocket. ρλ is the resistivity times an equal path, and its mean is that of the mean conductivity. The Hall mobility is the size of the mean R over the mean resistivity, so in an anisotropic metal it mixes directions. It's left out where the anisotropy is extreme, or puts it above the mobility for every choice of axes. The ballistic conductance is per area of the named plane. x lies along a, y in the plane of a and b, and z at right angles to both.", "tests": "Our tests, as shares of a Hall tensor's largest component (or of 0.5e-10 m³/C, if that is more), for assumed scattering: in the main method, finer meshes and sheets moved about 4,000 metals' tensors at 0 K by a median 0.3%, about one in 100 by over 10%, and the worst by 56%. Our own sum over the triangles stands in for the orbits where the usual sheets failed, where ρλ differs over tenfold between directions, or where the tensors at 0 and 295 K lie very far apart. In PBEsol, VASP with BoltzTraP2 repeated 131 cells of up to 8 atoms within a median 2.5% for equal paths and 5% for equal times, though a tenth were over about 20% off, and the worst 73%. The finer settings moved the mean transverse magnetoresistance at 100 T nm by a median 0.3% of itself and up to 20%, where it's over 0.001%. HSE06's k-mesh is twice as coarse as the others', and neither it nor the phonons' meshes were tested.", "lab_check": "Our Hall coefficients missed their lab check, which was fixed beforehand for equal paths. In 15 nonmagnetic compounds at room temperature, two of them silicides and none an aluminide, the main method's differed from the measured ones by a median 59%, with one sign wrong, and 5 of 14 elements' signs were wrong too. For equal times the compounds' differed by 57%, with no sign wrong. With the phonons' own scattering they differed by 39%, with no sign wrong, in the 14 that gave a value. Most of the measurements are of films or were read off figures, and three doubtful ones were left out. Other studies of three of our worst misses, which we looked for only afterwards, differ from those used by up to tenfold and lie nearer to ours, so these figures may overstate our errors up to twofold.", "doubts": ["Some of these results are doubtful; see the notes after them."], "with_the_phonons'_scattering": "Its phonons weren't calculated, so its stability is unchecked too.", "Hall_coefficient_at_295_K_for_assumed_scattering_1e-10_m3_C": {"r²SCAN": {"equal_mean_free_paths": {"field along a": -19.5, "field along c": 0.848, "mean": -12.7}, "equal_relaxation_times": {"field along a": 16.1, "field along c": 28.8, "mean": 20.3}}, "PBEsol": {"equal_mean_free_paths": {"field along a": -15.3, "field along c": -0.068, "mean": -10.3}, "equal_relaxation_times": {"field along a": 8.64, "field along c": 19.4, "mean": 12.2}}, "LAK": {"equal_mean_free_paths": {"field along a": -18.4, "field along c": 0.323, "mean": -12.2}, "equal_relaxation_times": {"field along a": 15.4, "field along c": 26.8, "mean": 19.2}}, "HSE06": {"equal_mean_free_paths": {"field along a": -20.5, "field along c": -0.228, "mean": -13.7}, "equal_relaxation_times": {"field along a": 18.2, "field along c": 29.1, "mean": 21.9}}, "r²SCAN with spin–orbit coupling": {"equal_mean_free_paths": {"field along a": -19.9, "field along c": 0.757, "mean": -13.0}, "equal_relaxation_times": {"field along a": 16.2, "field along c": 28.8, "mean": 20.4}}}, "its_mean_for_equal_paths": {"sign": "All 5 methods with a value have it negative, though they share that assumption.", "range_across_methods_1e-10_m3_C": 3.4, "as_percent_of_their_mean_size": 27.0, "equal_times_give_the_opposite_sign_in": ["r²SCAN", "PBEsol", "LAK", "HSE06", "r²SCAN with spin–orbit coupling"]}, "by_band_in_r²SCAN_for_equal_paths": {"about": "The bands near the Fermi level, upwards in energy, but for those with next to no part. Two that a screw axis sticks together on a face of the zone count as one.", "bands": [{"percent_of_the_conductivity": 43.7, "part_of_the_mean_Hall_coefficient_1e-10_m3_C": 21.1}, {"percent_of_the_conductivity": 56.3, "part_of_the_mean_Hall_coefficient_1e-10_m3_C": -33.8}]}, "magnetoresistance": {"about": "The rise of the resistivity in a field, in % and to no finer than 0.001, for equal paths. It depends only on the field times the path. A mean is over fields and currents along x, y and z. These values have no lab check.", "transverse_mean": {"r²SCAN": {"100 T nm": 0.97, "1000 T nm": 67.0}, "PBEsol": {"100 T nm": 0.86, "1000 T nm": 58.0}, "LAK": {"100 T nm": 0.95, "1000 T nm": 65.0}, "HSE06": {"100 T nm": 1.0, "1000 T nm": 71.0}, "r²SCAN with spin–orbit coupling": {"100 T nm": 0.99, "1000 T nm": 67.0}}, "longitudinal_mean": {"r²SCAN": {"100 T nm": 0.13, "1000 T nm": 4.9}, "PBEsol": {"100 T nm": 0.12, "1000 T nm": 4.6}, "LAK": {"100 T nm": 0.13, "1000 T nm": 5.0}, "HSE06": {"100 T nm": 0.15, "1000 T nm": 5.1}, "r²SCAN with spin–orbit coupling": {"100 T nm": 0.14, "1000 T nm": 4.9}}, "in_r²SCAN_at_100_T_nm": {"field along x": {"current along x": 0.16, "current along y": 0.85, "current along z": 0.83}, "field along y": {"current along x": 0.85, "current along y": 0.17, "current along z": 0.83}, "field along z": {"current along x": 1.2, "current along y": 1.2, "current along z": 0.067}}}, "Fermi_surface": {"r²SCAN": {"rho_lambda_1e-16_ohm_m2": {"along a": 50.1, "along c": 112.0, "mean": 61.4}, "mean_speed_1e5_m_s": 6.25, "ballistic_conductance_1e15_S_m2": {"(0001)": 0.0836, "(10-10)": 0.136, "(11-20)": 0.14, "(10-11)": 0.127}}, "PBEsol": {"rho_lambda_1e-16_ohm_m2": {"along a": 42.9, "along c": 97.9, "mean": 52.8}, "mean_speed_1e5_m_s": 6.08, "ballistic_conductance_1e15_S_m2": {"(0001)": 0.0968, "(10-10)": 0.158, "(11-20)": 0.163, "(10-11)": 0.148}}, "LAK": {"rho_lambda_1e-16_ohm_m2": {"along a": 49.2, "along c": 109.0, "mean": 60.1}, "mean_speed_1e5_m_s": 6.36, "ballistic_conductance_1e15_S_m2": {"(0001)": 0.0861, "(10-10)": 0.139, "(11-20)": 0.142, "(10-11)": 0.13}}, "HSE06": {"rho_lambda_1e-16_ohm_m2": {"along a": 52.6, "along c": 121.0, "mean": 64.9}, "mean_speed_1e5_m_s": 7.0, "ballistic_conductance_1e15_S_m2": {"(0001)": 0.0781, "(10-10)": 0.129, "(11-20)": 0.133, "(10-11)": 0.121}}, "r²SCAN with spin–orbit coupling": {"rho_lambda_1e-16_ohm_m2": {"along a": 50.7, "along c": 114.0, "mean": 62.2}, "mean_speed_1e5_m_s": 6.16, "ballistic_conductance_1e15_S_m2": {"(0001)": 0.0827, "(10-10)": 0.134, "(11-20)": 0.138, "(10-11)": 0.126}}}, "at_0_K": {"Hall_coefficient_1e-10_m3_C": {"r²SCAN": {"equal_mean_free_paths": {"field along a": -19.9, "field along c": 0.716, "mean": -13.1}, "equal_relaxation_times": {"field along a": 16.0, "field along c": 28.9, "mean": 20.3}}, "PBEsol": {"equal_mean_free_paths": {"field along a": -15.7, "field along c": -0.102, "mean": -10.5}, "equal_relaxation_times": {"field along a": 8.57, "field along c": 19.4, "mean": 12.2}}, "LAK": {"equal_mean_free_paths": {"field along a": -18.8, "field along c": 0.186, "mean": -12.5}, "equal_relaxation_times": {"field along a": 15.4, "field along c": 26.9, "mean": 19.2}}, "HSE06": {"equal_mean_free_paths": {"field along a": -20.9, "field along c": -0.362, "mean": -14.1}, "equal_relaxation_times": {"field along a": 18.2, "field along c": 29.2, "mean": 21.8}}, "r²SCAN with spin–orbit coupling": {"equal_mean_free_paths": {"field along a": -20.3, "field along c": 0.616, "mean": -13.4}, "equal_relaxation_times": {"field along a": 16.2, "field along c": 28.9, "mean": 20.4}}}, "largest_change_of_a_component_with_finer_meshes_and_sheets_in_r²SCAN": {"equal_mean_free_paths": {"1e-10_m3_C": 0.017, "percent_of_the_largest_component": 0.1}, "equal_relaxation_times": {"1e-10_m3_C": 0.033, "percent_of_the_largest_component": 0.1}}}, "copper_calculated_likewise": {"Hall_coefficient_at_295_K_1e-10_m3_C": {"with_the_phonons'_scattering": {"r²SCAN": -0.399, "PBEsol": -0.389, "RPBE": -0.477}, "equal_mean_free_paths": {"r²SCAN": -0.357, "PBEsol": -0.358, "LAK": -0.35, "HSE06": -0.375}, "equal_relaxation_times": {"r²SCAN": -0.452, "PBEsol": -0.453, "LAK": -0.444, "HSE06": -0.472}}, "transverse_magnetoresistance_at_100_T_nm_percent": {"r²SCAN": 0.027, "PBEsol": 0.027, "LAK": 0.027, "HSE06": 0.028}}, "structure_in_r²SCAN": {"conventional_cell": {"lengths_A": [4.655, 4.655, 7.2841], "angles_deg": [90.0, 90.0, 120.0]}, "primitive_vectors_A": [[4.655, 0.0, 0.0], [-2.3275, 4.0314, 0.0], [0.0, 0.0, 7.2841]], "fractional_sites": [["Lu", 0.0, 0.0, 0.0], ["Lu", 0.0, 0.0, 0.5], ["Ag", 0.3333, 0.6667, 0.1781], ["Ag", 0.6667, 0.3333, 0.6781], ["Sn", 0.3333, 0.6667, 0.7787], ["Sn", 0.6667, 0.3333, 0.2787]]}, "notes_on_the_results": {"doubts": ["The mean Hall coefficient's sign depends on the scattering: r²SCAN's for equal paths is the opposite of that for equal times, and so may be wrong.", "In r²SCAN its bands' parts of the mean Hall coefficient for equal paths nearly cancel, so unequal scattering could change even its sign.", "In r²SCAN its ρλ differs 2.2-fold between directions, so a polycrystal's Hall coefficient can lie far from this mean."]}, "run_times": ["r²SCAN relaxation of the crystal, with a search for lower electronic states, in our DFT code (6 atoms): 68 s on 32 vCPUs (AMD EPYC).", "r²SCAN Fermi sheets at 295 K, with their orbits in a magnetic field, in our DFT code (6 atoms): 26 s on 16 vCPUs (AMD EPYC).", "r²SCAN Fermi sheets at 0 K, with their orbits in a magnetic field, in our DFT code, 2 runs (6 atoms): 37 to 54 s each on 16 vCPUs (Intel Xeon).", "PBEsol Fermi sheets at 295 K, with their orbits in a magnetic field, in our DFT code (6 atoms): 29 s on 16 vCPUs (Intel Xeon).", "PBEsol Fermi sheets at 0 K, with their orbits in a magnetic field, in our DFT code (6 atoms): 46 s on 16 vCPUs (Intel Xeon).", "LAK Fermi sheets at 295 K, with their orbits in a magnetic field, in our DFT code (6 atoms): 30 s on 16 vCPUs (AMD EPYC).", "LAK Fermi sheets at 0 K, with their orbits in a magnetic field, in our DFT code (6 atoms): 32 s on 16 vCPUs (Intel Xeon).", "HSE06 Fermi sheets at 295 K, with their orbits in a magnetic field, in our DFT code (6 atoms): 60 s on 16 vCPUs (Intel Xeon).", "HSE06 Fermi sheets at 0 K, with their orbits in a magnetic field, in our DFT code (6 atoms): 109 s on 16 vCPUs (Intel Xeon).", "r²SCAN with spin–orbit coupling Fermi sheets at 295 K, with their orbits in a magnetic field, in our DFT code (6 atoms): 112 s on 16 vCPUs (Intel Xeon).", "r²SCAN with spin–orbit coupling Fermi sheets at 0 K, with their orbits in a magnetic field, in our DFT code (6 atoms): 42 s on 16 vCPUs (AMD EPYC)."]}